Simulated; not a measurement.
{"formula": "C22H46N6S2", "space_group": "P-1", "property": "band gap under pressure", "method": {"name": "r²SCAN+rVV10, from cells of slightly less and more volume with the shape and atoms relaxed, at 0 K", "program": "dft", "known_error": "In our tests of r²SCAN on nine mostly stiff crystals without moments, the gap's dE/d ln V was on average 1.0 eV from the measured one and its dE/dP 7 meV per GPa, though a soft crystal's error per GPa can be many times that."}, "notes": ["Its molecules, chains or layers are only weakly bound to one another, so the modulus, and any slope per GPa, is rough.", "The remaining notes are on the crystal's structure and ground state.", "In a crystal of molecules, the gap in r²SCAN+rVV10 was typically 35 to 45% narrower than by G₀W₀ in our tests."], "caution": "Some of these results are doubtful; see the notes after them.", "structure": {"cell": {"a": 7.346, "b": 9.462, "c": 9.157, "alpha": 84.48, "beta": 76.93, "gamma": 80.67}, "sites": [["C", "2i", 0.0054, 0.2966, 0.1208], ["C", "2i", 0.1185, 0.8022, 0.9177], ["C", "2i", 0.1731, 0.3633, 0.576], ["C", "2i", 0.1876, 0.3023, 0.0036], ["C", "2i", 0.1773, 0.2047, 0.6277], ["C", "2i", 0.2002, 0.1098, 0.4982], ["C", "2i", 0.3034, 0.7998, 0.8032], ["C", "2i", 0.3127, 0.398, 0.045], ["C", "2i", 0.3432, 0.5465, 0.4343], ["C", "2i", 0.4257, 0.0656, 0.2575], ["C", "2i", 0.4651, 0.4081, 0.6307], ["H", "2i", 0.0401, 0.2591, 0.2299], ["H", "2i", 0.073, 0.5947, 0.8659], ["H", "2i", 0.0425, 0.9117, 0.9216], ["H", "2i", 0.0439, 0.1896, 0.7049], ["H", "2i", 0.0765, 0.1347, 0.4468], ["H", "2i", 0.0917, 0.387, 0.4878], ["H", "2i", 0.0988, 0.4316, 0.6689], ["H", "2i", 0.1532, 0.3405, 0.8949], ["H", "2i", 0.1474, 0.7707, 0.0296], ["H", "2i", 0.2076, -0.0034, 0.5373], ["H", "2i", 0.2467, 0.5105, 0.046], ["H", "2i", 0.2645, 0.1934, -0.0103], ["H", "2i", 0.2577, 0.6274, 0.5113], ["H", "2i", 0.2696, 0.5438, 0.3434], ["H", "2i", 0.2743, 0.8276, 0.6907], ["H", "2i", 0.2887, 0.1692, 0.6902], ["H", "2i", 0.3383, 0.3659, 0.1574], ["H", "2i", 0.3818, 0.6905, 0.8007], ["H", "2i", 0.3874, 0.934, 0.9422], ["H", "2i", 0.3839, 0.484, 0.7145], ["H", "2i", 0.4273, 0.2198, 0.4006], ["H", "2i", 0.4497, 0.3918, 0.9668], ["H", "2i", 0.4853, 0.3021, 0.6883], ["N", "2i", 0.3608, 0.4044, 0.5128], ["N", "2i", 0.3701, 0.1316, 0.3868], ["N", "2i", 0.4155, 0.9009, 0.8355], ["S", "2i", 0.3043, 0.943, 0.2133]], "relaxed_in": "r²SCAN+rVV10", "starting_structure": "a measured one from the Crystallography Open Database"}, "values": {"gap_slope_with_pressure_meV_per_GPa": -2.4, "gap_slope_with_log_volume_eV": 0.03, "least_direct_gap_slope_with_log_volume_eV": -0.2, "hydrostatic_bulk_modulus_GPa": 11.8}, "ground_state": {"method": "r²SCAN+rVV10", "program": "dft", "energy_above_hull_meV_per_atom": 94, "band_gap_eV": 4.28, "magnetic_order": "none"}, "notes_on_the_results": {"notes": ["With 2% less and more volume (steps of 0.02 in ln V), and the shape and atoms relaxed, the pressure changes by +0.26 and −0.22 GPa, which is a bulk modulus of 11.8 GPa. Each 1% of volume changes a by 0.18%, b by 0.24% and c by 0.49%, and the angles too.", "The r²SCAN+rVV10 gap changes by −1 meV when squeezed and by 0 meV when stretched, so dE/d ln V is 0.03 eV and dE/dP is −2.4 meV per GPa.", "The least direct gap changes by +3 meV when squeezed and by −4 meV when stretched, so its dE/d ln V is −0.20 eV and its dE/dP is 16.7 meV per GPa.", "A slope of under 1 eV in the volume is within the method's error, so even its sign is unsure.", "The remaining notes are on the crystal's structure and ground state.", "Its volume ends 6% smaller than in the measured structure from which it began. The calculation leaves out thermal and zero-point expansion."]}, "run_times": {"this_property": ["r²SCAN+rVV10 relaxation in a fixed cell, 11 runs (76 atoms, 72 k-points): from 13 s (1 step) to 2.8 min (8 steps) on 16 vCPUs, summing to 19 min.", "r²SCAN+rVV10 single point with band energies, 3 runs (76 atoms, bands at 66 k-points): from 27 s (24 k-points) to 48 s (3×3×3 k-mesh) on 16 vCPUs (Intel Xeon), summing to 1.8 min.", "Together these used 5.5 vCPU-hours."]}}